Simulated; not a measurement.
{"formula": "La2CrPdAs2O2", "space_group": "P-4m2", "property": "plasma frequency and Fermi velocity", "method": {"name": "r²SCAN", "program": "The DFT code and BoltzTraP2 26.3.1", "known_error": "In our tests on 28 metals, its plasma frequencies missed the measured ones by 13% in the median and were mostly too high, most of all in the magnets Fe and FeSn, at 1.7 and 2.6 times the measured."}, "notes": ["BoltzTraP2 interpolated the bands from 3036 irreducible k-points. The sums over the Fermi surface are at 300 K, without spin–orbit coupling. The plasma frequency is Drude's, unscreened. All electrons are taken to have one mean free path λ, which isn't calculated. Correlations that make electrons heavier are left out.", "These are the figures of the magnetic order that is given, and can change much with that order.", "The remaining notes are on the crystal's structure and ground state.", "r²SCAN can give a metal moments that are too large, or that the real one lacks, and can choose the wrong order."], "caution": "Some of these results are doubtful; see the notes after them.", "structure": {"cell": {"a": 4.11, "c": 8.869}, "sites": [["La", "2g", 0, 0.5, 0.364], ["Cr", "1a", 0, 0, 0], ["Pd", "1b", 0.5, 0.5, 0], ["As", "2g", 0, 0.5, 0.8384], ["O", "1c", 0.5, 0.5, 0.5], ["O", "1d", 0, 0, 0.5]], "relaxed_in": "r²SCAN", "starting_structure": "a calculated one from the Open Quantum Materials Database"}, "values": {"plasma_frequency_eV": 2.12, "rms_fermi_velocity_1e5_m_per_s": 2.76, "resistivity_times_mean_free_path_1e-16_ohm_m2": 35.2, "lowest_plasma_frequency_eV": 0.05, "highest_plasma_frequency_eV": 2.6, "resistivity_times_mean_free_path_along_best_axis_1e-16_ohm_m2": 23.5, "resistivity_times_mean_free_path_along_worst_axis_1e-16_ohm_m2": null}, "ground_state": {"method": "r²SCAN", "program": "dft", "energy_above_hull_meV_per_atom": 0, "magnetic_order": "antiferromagnetic"}, "notes_on_the_results": {"notes": ["The plasma frequency is 2.60 eV in the ab plane and 0.05 along c, with a root mean square of 2.12. On their own k-mesh, these sums have 0.42 states per eV and atom at the Fermi level.", "The resistivity times λ is 23.5 × 10⁻¹⁶ Ω m² in the ab plane and 37000 along c, with a harmonic mean of 35.2. A product of over 999 isn't given as a value, since it is only rough, and the k-mesh's noise can make it far too low.", "A plasma frequency under 0.2 eV may be mostly the k-mesh's noise."]}, "run_times": {"this_property": ["r²SCAN single point with band energies, 18 runs (16 atoms, 288 k-points, spin-polarised): from 32 s (bands at 40 k-points) to 2.9 min (bands at 459 k-points) on 16 vCPUs (AMD EPYC), summing to 34 min.", "BoltzTraP2, band interpolation and Boltzmann transport, 6 runs (16 atoms, 14 bands): from 3 s (40 irreducible k-points) to 79 s (3,036 irreducible k-points) on 4 vCPUs (AMD EPYC), summing to 1.7 min.", "Together these used 9.2 vCPU-hours."]}}